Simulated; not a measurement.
{"formula": "BaH2", "space_group": "Pnma", "property": "effective masses", "method": {"name": "r²SCAN without spin–orbit coupling or phonons, as the bare bands' conductivity masses, averaged over each edge's carriers at 300 K", "program": "The DFT code and BoltzTraP2 26.3.1", "known_error": "In our tests against HSE06 with spin–orbit coupling, r²SCAN's mean masses were 8% off for the electrons of 12 semiconductors and 13% off for the holes of nine, which were mostly too light."}, "notes": ["A carrier's mass is the harmonic mean over directions.", "The distance to the next band is the least at one k-point, among the states within 0.1 eV of the edge.", "Coordinates of k are in the reciprocal axes of the conventional cell.", "The remaining notes are on the crystal's structure and ground state.", "The gap in r²SCAN is typically 20 to 30% too narrow, by our tests."], "caution": "Some of these results are doubtful; see the notes after them.", "values": {"electron_mass_mₑ": 0.66, "electron_masses_by_direction_mₑ": {"along a": 0.56, "along b": 0.57, "along c": 0.96}, "electron_density_of_states_mass_mₑ": 1.7, "effective_density_of_conduction_states_at_300_K_per_cm3": 5.5e+19, "conduction_bottom_at": "near k = (0.4, 0.33, 0)", "distance_to_the_next_conduction_band_eV": 0.0, "hole_mass_mₑ": 1.6, "hole_masses_by_direction_mₑ": {"along b": 0.99, "along c": 1.4, "along a": 6.5}, "hole_density_of_states_mass_mₑ": 2.8, "effective_density_of_valence_states_at_300_K_per_cm3": 1.1e+20, "valence_top_at": "near k = (0.27, 0, 0)", "distance_to_the_next_valence_band_eV": 0.0}, "structure": {"cell": {"a": 6.806, "b": 4.147, "c": 7.867}, "sites": [["Ba", "4c", 0.2394, 0.25, 0.1136], ["H", "4c", 0.3545, 0.25, 0.4292], ["H", "4c", 0.4712, 0.25, 0.8197]], "relaxed_in": "r²SCAN", "starting_structure": "a measured one from the Crystallography Open Database"}, "ground_state": {"method": "r²SCAN", "program": "dft", "energy_above_hull_meV_per_atom": 0, "magnetic_order": "none"}, "notes_on_the_results": {"notes": ["HSE06 puts the valence top at Γ, so the holes' masses may differ from these.", "A check of the slopes at some points suggests that the interpolation makes the electrons about 11% too heavy.", "The remaining notes are on the crystal's structure and ground state.", "Learned potentials relaxed some other structures of this formula and put them higher, and DFT didn't calculate them, so one may still be lower."]}, "run_times": {"this_property": ["r²SCAN single point with band energies, 2 runs (12 atoms, 54 k-points): 7 s (bands at 2 k-points) and 11 s (bands at 54 k-points) on 4 vCPUs (AMD EPYC).", "r²SCAN single point with band energies, 5 runs (12 atoms, 54 k-points): from 8 s (bands at 279 k-points) to 8 s (bands at 320 k-points) on 16 vCPUs (AMD EPYC), summing to 40 s.", "BoltzTraP2, band interpolation and Boltzmann transport (12 atoms, 8 bands, 778 irreducible k-points): 30 s on 4 vCPUs (AMD EPYC).", "Together these used 14 vCPU-minutes."]}}